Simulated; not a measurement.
{"formula": "Cu5Zn4", "space_group": "I4/mmm", "property": "electric field gradients and quadrupole couplings", "method": {"name": "r²SCAN", "program": "dft", "known_error": "In our tests on 74 crystals, 83 quadrupole couplings of various elements lay typically 10% from the measured ones, and within 25% four times in five, though small ones can be far off."}, "notes": ["The gradients are for atoms at rest. Vzz is the tensor's principal value of largest size. A coupling is the size of eQVzz/h, for the isotope's tabulated quadrupole moment Q (Stone, IAEA, INDC(NDS)-0833, 2021). A site's number counts its element's sites in the structure's order."], "caution": "Some of these results are doubtful; see the notes after them.", "values": {"sites": {"Cu1": {"Vzz_1e21_V_per_m2": -1.9, "asymmetry": 0.0, "Vzz_axis": "along c", "isotope": "63Cu", "quadrupole_coupling_size_MHz": 10.1, "highest_NQR_line_MHz": 5.06}, "Cu2": {"Vzz_1e21_V_per_m2": 1.29, "asymmetry": 0.81, "Vzz_axis": "at right angles to c", "isotope": "63Cu", "quadrupole_coupling_size_MHz": 6.88, "highest_NQR_line_MHz": 3.79}, "Zn": {"Vzz_1e21_V_per_m2": -0.73, "asymmetry": 0.65, "isotope": "67Zn", "quadrupole_coupling_size_MHz": 2.15, "highest_NQR_line_MHz": 0.602}}}, "structure": {"cell": {"a": 7.762, "c": 3.702}, "sites": [["Cu", "2a", 0, 0, 0], ["Cu", "8h", 0.3343, 0.3343, 0], ["Zn", "8i", 0.3239, 0, 0]], "relaxed_in": "r²SCAN", "starting_structure": "a calculated one from the Alexandria database"}, "ground_state": {"method": "r²SCAN", "program": "dft", "energy_above_hull_meV_per_atom": 22, "magnetic_order": "none"}, "notes_on_the_results": {"notes": ["By Löwdin's projections, Cu1's d orbitals hold 9.82 electrons, and dxy + dx²−y² − (dxz + dyz)/2 − dz² is −0.01, with z along the axis of Vzz; Cu2's d orbitals hold 9.82 electrons, and dxy + dx²−y² − (dxz + dyz)/2 − dz² is 0.00, with z along the axis of Vzz. These counts move charge from anions to cations, so they compare only between sites with like neighbours, and to about 0.03 electron. A positive imbalance makes Vzz more positive, but uneven p orbitals, which aren't counted, often outweigh it.", "At Zn, a coarser mesh of k-points may change the gradient by up to a quarter, or by 0.04 × 10²¹ V/m² where it is small.", "Where the asymmetry is near 1, Vzz's sign and axis say little."]}, "run_times": {"this_property": ["r²SCAN single point with electric field gradients (9 atoms, 3,993 k-points): 21 s on 16 vCPUs (AMD EPYC).", "r²SCAN single point with electric field gradients (9 atoms, 1,536 k-points): 36 s on 4 vCPUs (AMD EPYC).", "r²SCAN single point (9 atoms, 1,029 k-points): 36 s on 4 vCPUs (AMD EPYC).", "Together these used 10 vCPU-minutes."]}}